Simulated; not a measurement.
{"formula": "Ce3FeInS7", "space_group": "P6_3", "property": "band gap", "method": {"name": "HSE06, without phonons or spin–orbit coupling", "program": "dft", "known_error": "In our tests HSE06 gave no result for about one crystal in 500."}, "notes": ["The remaining notes are on the crystal's structure and ground state.", "r²SCAN leaves the 4f electron of trivalent Ce at the Fermi level, which can make an insulator a metal. A partly filled 4f shell has several states in r²SCAN, and a calculation can end in one that is up to 0.1 eV per atom above the lowest.", "Beside the open 4f shell of trivalent Ce, Eu or Yb, the gap in r²SCAN usually opens at the 4f levels, and was 4 to 8 times too narrow in our tests on five oxides.", "r²SCAN can choose the wrong magnetic order, or give one to a crystal that really has none."], "caution": "The crystal's structure or ground state is in some doubt; see the notes after the results.", "values": {"band_gap_eV": null}, "structure": {"cell": {"a": 10.053, "c": 6.337}, "sites": [["Ce", "6c", 0.1499, 0.3733, 0], ["Fe", "2a", 0, 0, 0.3177], ["In", "2b", "1/3", "2/3", 0.4296], ["S", "2b", "1/3", "2/3", 0.8092], ["S", "6c", 0.081, 0.5671, 0.2602], ["S", "6c", 0.0962, 0.2287, 0.5794]], "relaxed_in": "r²SCAN", "starting_structure": "a measured one from the Crystallography Open Database"}, "ground_state": {"method": "r²SCAN", "program": "dft", "energy_above_hull_meV_per_atom": 20, "band_gap_eV": 0.44, "magnetic_order": "ferrimagnetic", "kind_of_order_is_decided_in_this_method": false}, "notes_on_the_results": {"notes": ["HSE06 gave no result. The electrons did not reach self-consistency.", "The remaining notes are on the crystal's structure and ground state.", "The magnetic order is undecided, since the runs disagree on how the lowest states rank.", "In its magnetic order, a distortion strains the crystal by up to 0.4% and shifts atoms by up to 0.04 Å, which is averaged out in the structure that is given."]}, "run_times": {"this_property": ["HSE06 single point with band energies, with its SCF unconverged, 2 runs (24 atoms, 12 k-points, bands at 4 k-points, spin-polarised): 2.8 to 5.0 min each on 16 vCPUs (AMD EPYC).", "PBEsol+U single point, with its SCF unconverged (24 atoms, 8 k-points, spin-polarised): 18 min on 4 vCPUs (AMD EPYC).", "PBEsol+U single point, with its SCF unconverged (24 atoms, 8 k-points, spin-polarised): 7.4 min on 16 vCPUs (AMD EPYC).", "PBEsol+U single point (24 atoms, 8 k-points, spin-polarised): 11 min on 16 vCPUs (AMD EPYC).", "PBEsol+U single point (24 atoms, 8 k-points, spin-polarised): 70 s on 4 vCPUs (AMD EPYC).", "PBEsol+U search for the lowest filling of the orbitals (24 atoms, 8 k-points, spin-polarised, light settings): 18 min on 4 vCPUs (AMD EPYC).", "HSE06 single point with band energies, unfinished (24 atoms, 12 k-points, bands at 4 k-points, spin-polarised): 5.0 h on 16 vCPUs (AMD EPYC).", "Together these used 89 vCPU-hours."]}}